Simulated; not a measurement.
{"formula": "CrB4", "space_group": "Immm", "property": "electric field gradients and quadrupole couplings", "method": {"name": "r²SCAN", "program": "dft", "known_error": "In our tests on 74 crystals, 83 quadrupole couplings of various elements lay typically 10% from the measured ones, and within 25% four times in five, though small ones can be far off."}, "notes": ["The gradients are for atoms at rest. Vzz is the tensor's principal value of largest size. A coupling is the size of eQVzz/h, for the isotope's tabulated quadrupole moment Q (Stone, IAEA, INDC(NDS)-0833, 2021).", "The remaining notes are on the crystal's structure and ground state.", "A real form can lie above another if it is made at high pressure or temperature. DFT can also misrank two forms, as r²SCAN puts rutile above anatase, and hcp Co above bcc.", "r²SCAN puts the magnetic metals Cr, Fe and Co too low in energy beside many of their compounds, so one that has been made can seem unstable, most of all where that element is among its competing phases."], "caution": "Some of these results are doubtful; see the notes after them.", "structure": {"cell": {"a": 2.85, "b": 4.731, "c": 5.46}, "sites": [["Cr", "2a", 0, 0, 0], ["B", "8l", 0, 0.1961, 0.3422]], "relaxed_in": "r²SCAN", "starting_structure": "a calculated one from the Materials Project"}, "values": {"sites": {"Cr": {"Vzz_1e21_V_per_m2": 7.27, "asymmetry": 0.77, "isotope": "53Cr", "quadrupole_coupling_size_MHz": 26.4, "highest_NQR_line_MHz": 14.4}, "B": {"Vzz_1e21_V_per_m2": -0.96, "asymmetry": 0.42, "Vzz_axis": "at 24° to its shortest bond (to B)", "isotope": "11B", "quadrupole_coupling_size_MHz": 0.943, "highest_NQR_line_MHz": 0.485}}}, "ground_state": {"method": "r²SCAN", "program": "dft", "energy_above_hull_meV_per_atom": 9, "magnetic_order": "none"}, "notes_on_the_results": {"notes": ["By Löwdin's projections, B's p orbital along the axis of Vzz holds 0.91 electrons, and the two across it 0.75 each on average. These counts move charge from anions to cations, so they compare only between sites with like neighbours, and to about 0.03 electron. So small an imbalance says little about the gradient.", "At Cr, a coarser mesh of k-points may change the gradient by up to a quarter, or by 0.04 × 10²¹ V/m² where it is small.", "The remaining notes are on the crystal's structure and ground state.", "The crystal lies 9 meV per atom above another structure of this formula, one from the Materials Project in space group Pnnm."]}, "run_times": {"this_property": ["r²SCAN single point with electric field gradients (5 atoms, 12,000 k-points): 10 s on 16 vCPUs (Intel Xeon).", "r²SCAN single point with electric field gradients (5 atoms, 5,625 k-points): 12 s on 4 vCPUs (AMD EPYC).", "r²SCAN single point (5 atoms, 2,592 k-points): 9 s on 4 vCPUs (AMD EPYC).", "Together these used 4.1 vCPU-minutes."]}}